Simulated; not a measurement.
{"formula": "Cu3Au", "space_group": "Pm-3m", "property": "sound speeds, the Debye temperature, and rough estimates of the thermal conductivity", "method": {"name": "Christoffel's equation for sound, starting from the crystal as relaxed in LAK", "program": "VASP 6.6.1", "run_in": "LAK", "by_quantity": ["Debye temperature, longitudinal speed of sound, transverse speed of sound: LAK, from the elastic constants"], "in_general": "The elastic constants, from strained cells in the ground state's own method, give the speeds and the Debye temperature. Cahill's model gives the conductivity of a glass, and Slack's formula a rough one for the crystal, with no scattering calculated and the anharmonicity guessed from Poisson's ratio. In our test on 51 measured crystals, with r²SCAN's elastic constants, Slack's was typically off by a factor of 2.6, either way. The ground state's own program gives the stresses. Our own scripts fit the elastic constants to them, and apply the published formulas."}, "values": {"longitudinal_sound_speed_of_a_polycrystal_in_km/s": 4.06, "shear_sound_speed_of_a_polycrystal_in_km/s": 1.92, "Debye_mean_of_the_sound_speeds_in_km/s": 2.13, "highest_sound_speed_in_any_direction_in_km/s": 4.36, "lowest_sound_speed_in_any_direction_in_km/s": 1.42, "acoustic_impedance_of_a_polycrystal_in_MRayl": 47.0, "Debye_temperature_from_the_elastic_constants_in_K": 264, "least_lattice_thermal_conductivity_at_300_K_by_Cahill's_model_in_W/(m_K)": 0.71, "lattice_thermal_conductivity_at_300_K_by_Slack's_formula_in_W/(m_K)": null}, "structure": {"cell": {"a": 3.818}, "sites": [["Cu", "3c", 0, 0.5, 0.5], ["Au", "1a", 0, 0, 0]], "relaxed_in": "LAK", "starting_structure": "a measured one from the Crystallography Open Database"}, "notes_on_the_results": {"notes": ["Sound, from the elastic constants by VASP's LAK: in a polycrystal 4.06 km/s lengthwise and 1.92 in shear, from a bulk modulus of 134 GPa, a shear modulus of 42.7 GPa and a density of 11.56 g/cm³. Its acoustic impedance is 47.0 MRayl.", "The three waves' speeds in km/s are 3.77, 2.35 and 2.35 along a. Over all directions they range from 1.42 to 4.36.", "Debye temperature: 264 K, from a mean speed of 2.13 km/s, which is over the single crystal's directions and weights the slowest waves most.", "Cahill's model gives 0.71 W/(m K) at 300 K for the conductivity that its lattice would have as a glass, which is roughly the least that it could have.", "In LAK it is a metal, whose electrons carry and scatter heat, so Slack's estimate is left out."]}, "run_times": {"this_calculation": ["The learned potential PET-OMat, finite-difference Hessian to precondition DFT's relaxation, 2 runs (4 atoms): 1 s each on 4 vCPUs (AMD EPYC).", "VASP, LAK relaxation in a fixed cell for the elastic constants, 2 runs (4 atoms, 19×19×19 k-mesh, 1 step): 4.4 to 4.5 min each on 32 vCPUs.", "Together these used 4.8 vCPU-hours."]}}